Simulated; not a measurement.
{"series": "on hydroxylated monoclinic HfO₂(-111), with 2.3 terminal OH and 2.3 bridging OH per nm²: M(iPr-amd)₂ binds at O–H and loses iPr-amd as HiPr-amd", "what_changes": "the central atom M", "about": "These values are gathered from the members' own records, and the series may have further members that aren't given here. A pair of members is compared in the methods that have both. The methods disagree on it if two put it in opposite orders, each by more than any stated margin, and it's otherwise too close to tell if one is within that margin. Signs are counted likewise. A percentage is null where the mean size is within the margin. Agreement between methods doesn't show that they're right.", "quantities": [{"quantity": "the largest rise on the whole way from the reactants to the products, any desorption included, in eV", "methods_and_checks": ["Plane-wave PAW DFT on slabs in the DFT code, with no zero-point terms. A learned potential proposed the structures, r²SCAN+rVV10 converged them, and any other method is a single point on those. This sort of step missed our check against measurements. Against 4 measured apparent activation energies, of silanes with silica's OH and of water with Al–CH₃, with zero-point terms added, r²SCAN+rVV10 was off by 0.27 eV on average (31% of their mean size), and too low in 2. On the same structures the error was 0.26 eV (30%) in HSE06-D3(BJ), 0.28 eV (33%) in rev-vdW-DF2, 0.48 eV (56%) in RPBE. Of 5 differences over 0.3 eV between those cases, r²SCAN+rVV10 had the right sign in 3, and was off by 0.45 eV (55%) on average. One reference was measured in supercritical CO₂, and one is our slope through two measured rates. No barrier of a metal precursor, or on a nitride, was checked. As a rough test of energies, one molecule's ligand exchanges in r²SCAN+rVV10 released this share of a whole cycle's measured heat, which includes the film's condensation: 72% for Al₂O₃. RPBE has no dispersion term, so can put a state that dispersion binds, as it does a large adsorbed molecule, far too high. The methods' agreement is therefore also counted without it."], "members": [{"member": "Fe", "note": "Its own record lists a doubt.", "r²SCAN+rVV10": 1.3, "HSE06-D3(BJ)": 1.38, "rev-vdW-DF2": 0.89, "RPBE": 2.36, "ωB97M-V": 1.58}, {"member": "Mn", "note": "Its own record lists a doubt.", "r²SCAN+rVV10": 0.9, "HSE06-D3(BJ)": 1.12, "rev-vdW-DF2": 0.78, "RPBE": 1.68, "ωB97M-V": 1.25}, {"member": "Ni", "note": "No saddle was found, and the barrier is unknown."}], "agreement": {"margin": 0.03, "all methods but RPBE": {"on_each_member's_sign": {"agree": 2, "disagree": 0}, "on_each_pair's_order": {"agree": 1, "disagree": 0}}, "all methods": {"on_each_member's_sign": {"agree": 2, "disagree": 0}, "on_each_pair's_order": {"agree": 1, "disagree": 0}}, "HSE06-D3(BJ) against r²SCAN+rVV10": {"on_each_member's_sign": {"agree": 2, "disagree": 0}, "on_each_pair's_order": {"agree": 1, "disagree": 0}, "mean_difference": 0.15, "mean_absolute_difference_as_percent_of_the_mean_size": 13.6, "mean_absolute_difference_in_changes_between_members_as_percent_of_their_mean_size": 35.0}, "rev-vdW-DF2 against r²SCAN+rVV10": {"on_each_member's_sign": {"agree": 2, "disagree": 0}, "on_each_pair's_order": {"agree": 1, "disagree": 0}, "mean_difference": -0.265, "mean_absolute_difference_as_percent_of_the_mean_size": 24.1, "mean_absolute_difference_in_changes_between_members_as_percent_of_their_mean_size": 72.5}, "ωB97M-V against r²SCAN+rVV10": {"on_each_member's_sign": {"agree": 2, "disagree": 0}, "on_each_pair's_order": {"agree": 1, "disagree": 0}, "mean_difference": 0.315, "mean_absolute_difference_as_percent_of_the_mean_size": 28.6, "mean_absolute_difference_in_changes_between_members_as_percent_of_their_mean_size": 17.5}, "RPBE against r²SCAN+rVV10": {"on_each_member's_sign": {"agree": 2, "disagree": 0}, "on_each_pair's_order": {"agree": 1, "disagree": 0}, "mean_difference": 0.92, "mean_absolute_difference_as_percent_of_the_mean_size": 83.6, "mean_absolute_difference_in_changes_between_members_as_percent_of_their_mean_size": 70.0}}}, {"quantity": "the adsorption energy, in eV", "methods_and_checks": ["Plane-wave PAW DFT on slabs in the DFT code, with no zero-point terms. A learned potential proposed the structures, r²SCAN+rVV10 converged them, and any other method is a single point on those. This sort of step missed our check against measurements. Against 4 measured apparent activation energies, of silanes with silica's OH and of water with Al–CH₃, with zero-point terms added, r²SCAN+rVV10 was off by 0.27 eV on average (31% of their mean size), and too low in 2. On the same structures the error was 0.26 eV (30%) in HSE06-D3(BJ), 0.28 eV (33%) in rev-vdW-DF2, 0.48 eV (56%) in RPBE. Of 5 differences over 0.3 eV between those cases, r²SCAN+rVV10 had the right sign in 3, and was off by 0.45 eV (55%) on average. One reference was measured in supercritical CO₂, and one is our slope through two measured rates. No barrier of a metal precursor, or on a nitride, was checked. As a rough test of energies, one molecule's ligand exchanges in r²SCAN+rVV10 released this share of a whole cycle's measured heat, which includes the film's condensation: 72% for Al₂O₃. RPBE has no dispersion term, so can put a state that dispersion binds, as it does a large adsorbed molecule, far too high. The methods' agreement is therefore also counted without it."], "members": [{"member": "Fe", "note": "Its own record lists a doubt.", "r²SCAN+rVV10": -1.93, "HSE06-D3(BJ)": -2.21, "rev-vdW-DF2": -1.27, "RPBE": 1.87, "ωB97M-V": -2.27}, {"member": "Mn", "note": "Its own record lists a doubt.", "r²SCAN+rVV10": -2.06, "HSE06-D3(BJ)": -2.31, "rev-vdW-DF2": -1.45, "RPBE": 1.68, "ωB97M-V": -2.39}, {"member": "Ni", "note": "Its own record lists a doubt.", "r²SCAN+rVV10": -1.99, "HSE06-D3(BJ)": -2.14, "rev-vdW-DF2": -1.32, "RPBE": 1.75, "ωB97M-V": -2.28}], "agreement": {"margin": 0.03, "all methods but RPBE": {"on_each_member's_sign": {"agree": 3, "disagree": 0}, "on_each_pair's_order": {"agree": 2, "disagree": 1}}, "all methods": {"on_each_member's_sign": {"agree": 0, "disagree": 3}, "on_each_pair's_order": {"agree": 2, "disagree": 1}}, "HSE06-D3(BJ) against r²SCAN+rVV10": {"on_each_member's_sign": {"agree": 3, "disagree": 0}, "on_each_pair's_order": {"agree": 2, "disagree": 1}, "mean_difference": -0.227, "mean_absolute_difference_as_percent_of_the_mean_size": 11.4, "mean_absolute_difference_in_changes_between_members_as_percent_of_their_mean_size": 100.0}, "rev-vdW-DF2 against r²SCAN+rVV10": {"on_each_member's_sign": {"agree": 3, "disagree": 0}, "on_each_pair's_order": {"agree": 3, "disagree": 0}, "mean_difference": 0.647, "mean_absolute_difference_as_percent_of_the_mean_size": 32.4, "mean_absolute_difference_in_changes_between_members_as_percent_of_their_mean_size": 46.2}, "ωB97M-V against r²SCAN+rVV10": {"on_each_member's_sign": {"agree": 3, "disagree": 0}, "on_each_pair's_order": {"agree": 2, "disagree": 0, "too_close_to_tell": 1}, "mean_difference": -0.32, "mean_absolute_difference_as_percent_of_the_mean_size": 16.1, "mean_absolute_difference_in_changes_between_members_as_percent_of_their_mean_size": 38.5}, "RPBE against r²SCAN+rVV10": {"on_each_member's_sign": {"agree": 0, "disagree": 3}, "on_each_pair's_order": {"agree": 3, "disagree": 0}, "mean_difference": 3.76, "mean_absolute_difference_as_percent_of_the_mean_size": 188.6, "mean_absolute_difference_in_changes_between_members_as_percent_of_their_mean_size": 46.2}}}, {"quantity": "the reaction energy, in eV", "methods_and_checks": ["Plane-wave PAW DFT on slabs in the DFT code, with no zero-point terms. A learned potential proposed the structures, r²SCAN+rVV10 converged them, and any other method is a single point on those. This sort of step missed our check against measurements. Against 4 measured apparent activation energies, of silanes with silica's OH and of water with Al–CH₃, with zero-point terms added, r²SCAN+rVV10 was off by 0.27 eV on average (31% of their mean size), and too low in 2. On the same structures the error was 0.26 eV (30%) in HSE06-D3(BJ), 0.28 eV (33%) in rev-vdW-DF2, 0.48 eV (56%) in RPBE. Of 5 differences over 0.3 eV between those cases, r²SCAN+rVV10 had the right sign in 3, and was off by 0.45 eV (55%) on average. One reference was measured in supercritical CO₂, and one is our slope through two measured rates. No barrier of a metal precursor, or on a nitride, was checked. As a rough test of energies, one molecule's ligand exchanges in r²SCAN+rVV10 released this share of a whole cycle's measured heat, which includes the film's condensation: 72% for Al₂O₃. RPBE has no dispersion term, so can put a state that dispersion binds, as it does a large adsorbed molecule, far too high. The methods' agreement is therefore also counted without it."], "members": [{"member": "Fe", "note": "Its own record lists a doubt. In RPBE another of its products lies lower.", "r²SCAN+rVV10": -1.37, "HSE06-D3(BJ)": -1.34, "rev-vdW-DF2": -0.89, "RPBE": 0.7, "ωB97M-V": -1.49}, {"member": "Mn", "note": "Its own record lists a doubt.", "r²SCAN+rVV10": -1.3, "HSE06-D3(BJ)": -1.42, "rev-vdW-DF2": -0.88, "RPBE": 0.8, "ωB97M-V": -1.44}, {"member": "Ni", "note": "Its own record lists a doubt. In RPBE another of its products lies lower.", "r²SCAN+rVV10": -1.4, "HSE06-D3(BJ)": -1.44, "rev-vdW-DF2": -0.94, "RPBE": 0.5, "ωB97M-V": -1.48}], "agreement": {"margin": 0.03, "all methods but RPBE": {"on_each_member's_sign": {"agree": 3, "disagree": 0}, "on_each_pair's_order": {"agree": 0, "disagree": 1, "too_close_to_tell": 2}}, "all methods": {"on_each_member's_sign": {"agree": 0, "disagree": 3}, "on_each_pair's_order": {"agree": 0, "disagree": 1, "too_close_to_tell": 2}}, "HSE06-D3(BJ) against r²SCAN+rVV10": {"on_each_member's_sign": {"agree": 3, "disagree": 0}, "on_each_pair's_order": {"agree": 0, "disagree": 1, "too_close_to_tell": 2}, "mean_difference": -0.0433, "mean_absolute_difference_as_percent_of_the_mean_size": 4.7, "mean_absolute_difference_in_changes_between_members_as_percent_of_their_mean_size": 150.0}, "rev-vdW-DF2 against r²SCAN+rVV10": {"on_each_member's_sign": {"agree": 3, "disagree": 0}, "on_each_pair's_order": {"agree": 1, "disagree": 0, "too_close_to_tell": 2}, "mean_difference": 0.453, "mean_absolute_difference_as_percent_of_the_mean_size": 33.4, "mean_absolute_difference_in_changes_between_members_as_percent_of_their_mean_size": 60.0}, "ωB97M-V against r²SCAN+rVV10": {"on_each_member's_sign": {"agree": 3, "disagree": 0}, "on_each_pair's_order": {"agree": 2, "disagree": 0, "too_close_to_tell": 1}, "mean_difference": -0.113, "mean_absolute_difference_as_percent_of_the_mean_size": 8.4, "mean_absolute_difference_in_changes_between_members_as_percent_of_their_mean_size": 60.0}, "RPBE against r²SCAN+rVV10": {"on_each_member's_sign": {"agree": 0, "disagree": 3}, "on_each_pair's_order": {"agree": 2, "disagree": 0, "too_close_to_tell": 1}, "mean_difference": 2.02, "mean_absolute_difference_as_percent_of_the_mean_size": 149.1, "mean_absolute_difference_in_changes_between_members_as_percent_of_their_mean_size": 200.0}}}]}